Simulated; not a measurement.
{"formula": "Ta2AlC", "space_group": "P6_3/mmc", "property": "the elastic constants, and the bulk, shear and Young's moduli", "method": {"name": "small strains, starting from the crystal as relaxed in r²SCAN", "program": "VASP 6.6.1", "run_in": "r²SCAN", "as_run": ["VASP strained the relaxed crystal, in r²SCAN."], "in_general": "The cell is strained slightly along each independent direction, its atoms are relaxed, and the elastic constants are read from the stresses, in the ground state's own method and magnetic order. The moduli are Hill's means for a dense polycrystal at 0 K. They say how a perfect crystal gives at first, and nothing of when it yields or breaks. Our DFT code, VASP or ABINIT gives the forces and stresses, and our own scripts fit the constants to them. Outside our DFT code they also relax the atoms, and they correct VASP's stress for its cutoff."}, "notes": ["VASP strained the relaxed crystal, in r²SCAN."], "structure": {"cell": {"a": 3.075, "c": 13.921}, "sites": [["Ta", "4f", "1/3", "2/3", 0.5903], ["Al", "2c", "1/3", "2/3", 0.25], ["C", "2a", 0, 0, 0]], "relaxed_in": "r²SCAN", "starting_structure": "a calculated one from the Materials Project"}, "values": {"bulk_modulus_in_GPa": 208, "shear_modulus_in_GPa": 129, "Young's_modulus_in_GPa": 321}, "notes_on_the_results": {"notes": ["Elastic constants in GPa (atoms relaxed under strains of about 2%, x along a and y in the plane of a and b): C₁₁ = 358, C₁₂ = 134, C₁₃ = 135, C₃₃ = 351, C₄₄ = 162.", "A polycrystal, by Hill's mean: bulk modulus 208 GPa, shear modulus 129 GPa, Young's modulus 321 GPa, Poisson's ratio 0.24."]}, "run_times": {"this_calculation": ["The learned potential PET-OMat, finite-difference Hessian to precondition DFT's relaxation, 4 runs (8 atoms): 8 to 10 s each on 4 vCPUs (Intel Xeon), summing to 37 s.", "VASP, r²SCAN relaxation in a fixed cell for the elastic constants, 2 runs (8 atoms, 2,420 k-points, 3 steps): 4.9 to 6.3 min each on 16 vCPUs (AMD EPYC).", "VASP, r²SCAN relaxation in a fixed cell for the elastic constants, 2 runs (8 atoms, 2,420 k-points, 3 steps): 13 to 36 min each on 32 vCPUs (AMD EPYC).", "Together these used 29 vCPU-hours."]}}